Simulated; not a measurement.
{"formula": "NbVCr", "space_group": "Imma", "property": "surface energy and work function", "of": {"face": "(1 1 0)", "termination": "half a plane of VCr, with Nb at 0.88 Å beneath it as cut"}, "method": {"name": "r²SCAN on a slab", "program": "dft", "known_error": "In our r²SCAN tests on four faces of Fe and Ni, work functions were 0.25 to 1.0 eV too low, and Fe's mean surface energy matched measurement; other magnets' are untested."}, "notes": ["The slab was started in the crystal's magnetic order, and no other was tried at the face.", "The surface stress is rough: in our test on one face of a metal, it went from 0.8 to 1.9 N/m with the mesh and the thickness.", "The cut leaves half of one plane on each side, and a face that ends in a whole plane can have very different values.", "The cut breaks 20.3 Nb–Cr (2.89 to 2.94 Å), 20.3 Nb–V (2.89 to 2.92 Å), 8.1 Nb–Nb (3.03 to 3.06 Å), 8.1 V–Cr (2.48 Å), 4.1 Cr–Cr (2.46 Å) and 4.1 V–V (2.52 Å) bonds per nm², for the two new faces together.", "The slab is bare and stoichiometric. A learned potential (PET-OMat) chose its cut and starting positions, from which r²SCAN relaxed it. A reconstruction may have been missed, and no other thickness was tried.", "The remaining notes are on the crystal's structure and ground state.", "r²SCAN puts the magnetic metals Cr, Fe and Co too low in energy beside many of their compounds, so one that has been made can seem unstable, most of all where that element is among its competing phases."], "caution": "Some of these results are doubtful; see the notes after them.", "structure": {"cell": {"a": 4.914, "b": 5.039, "c": 6.996}, "sites": [["Nb", "4e", 0, 0.25, 0.6238], ["V", "4a", 0, 0, 0], ["Cr", "4c", 0.25, 0.25, 0.25]], "relaxed_in": "r²SCAN", "starting_structure": "a calculated one from the Materials Project", "slab": {"atoms": 36, "thickness_A": 10.6, "surface_cell": {"a": 4.96, "b": 9.92, "gamma": 90.3}}}, "values": {"surface_energy_J_per_m2": 3.05, "work_function_eV": 4.12, "tensile_surface_stress_averaged_over_directions_N_per_m": 1.5, "outer_atoms_move_out_from_slab_middle_A": {"V": -0.06, "Cr": -0.04}}, "ground_state": {"method": "r²SCAN", "program": "dft", "energy_above_hull_meV_per_atom": 23, "magnetic_order": "antiferromagnetic", "kind_of_order_is_decided_in_this_method": false}, "notes_on_the_results": {"notes": ["Those differ slightly, which adds to the error of any difference between the runs, and can by itself fail a check.", "Another cut of this face, which the learned potential puts about as low or lower, wasn't calculated to the end or failed a check.", "The remaining notes are on the crystal's structure and ground state.", "The magnetic order is undecided, since the lowest states are too close to rank with confidence. DFT often gives a metal weak moments that the real one lacks, so this one's may not be real."]}, "run_times": {"this_property": ["The learned potential PET-OMat, first guess at the structure, which DFT may not use (6 atoms): 8 s on 4 vCPUs (Intel Xeon).", "The learned potential PET-OMat, screening and relaxations of candidate slabs, 4 runs (at most 96 atoms): from 31 s (1 face) to 2.8 min (12 faces) on 16 vCPUs, summing to 4.5 min.", "r²SCAN relaxation in a fixed cell, 2 runs (spin-polarised, cell with vacuum, 8 steps): 3.1 min (18 atoms, 64 k-points) and 4.5 min (36 atoms, 32 k-points) on 16 vCPUs (AMD EPYC).", "r²SCAN single point, 12 runs (spin-polarised): from 62 s (6 atoms, 2,057 k-points) to 4.1 min (6 atoms, 2,299 k-points) on 16 vCPUs, summing to 26 min.", "r²SCAN relaxation in a fixed cell, with its SCF unconverged (18 atoms, 64 k-points, spin-polarised, cell with vacuum, 1 step): 11 min on 16 vCPUs (AMD EPYC).", "r²SCAN relaxation in a fixed cell, 2 runs (18 atoms, 64 k-points, spin-polarised, cell with vacuum, 9 steps): 27 to 42 min each on 16 vCPUs (AMD EPYC).", "Together these used 32 vCPU-hours.", "These runs were for 4 cuts of its faces together."]}}